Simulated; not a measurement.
{"formula": "Hf3Co2RhGa3", "space_group": "P-62m", "property": "magnetocrystalline anisotropy and orbital moments", "method": {"name": "r²SCAN with spin–orbit coupling, in the projected form, by second variation, summed by tetrahedra, without the spins' canting", "program": "dft", "known_error": "On 20 ferromagnetic metals in our tests, given their measured structures and orders, it had the measured easy direction for 16 and the anisotropy constant within a factor of two for 10, but another order can reverse its sign. r²SCAN has no unique form for spins that can tilt. On 60 random magnets with small cells, in the DFT code but with smearing, older PAW data and coarser k-meshes, the spin–orbit part in its multicollinear form, which we trust less, differed from the projected form's by a median of 21%, and had the other sign for 6."}, "notes": ["With so heavy an element, second variation can be a third off a self-consistent result.", "The anisotropy is for 0 K, and includes the dipolar energy. We haven't tested the orbital moments against measurements.", "The remaining notes are on the crystal's structure and ground state.", "r²SCAN puts the magnetic metals Cr, Fe and Co too low in energy beside many of their compounds, so one that has been made can seem unstable, most of all where that element is among its competing phases.", "r²SCAN can give a metal moments that are too large, or that the real one lacks, and can choose the wrong order."], "values": {"anisotropy_constant_MJ_per_m3": 0.16, "anisotropy_energy_meV_per_magnetic_atom": 0.072, "easy_axis": "c", "direction_is_clear_of_the_k_point_error": true, "orbital_moments_μB": {"spins along c": {"Co": 0.055}, "spins along a": {"Co": 0.059}}}, "structure": {"cell": {"a": 7.038, "c": 3.276}, "sites": [["Hf", "3f", 0.3992, 0, 0], ["Co", "2d", "1/3", "2/3", 0.5], ["Rh", "1a", 0, 0, 0], ["Ga", "3g", 0.722, 0, 0.5]], "relaxed_in": "r²SCAN", "starting_structure": "a calculated one from the Open Quantum Materials Database"}, "ground_state": {"method": "r²SCAN", "program": "dft", "energy_above_hull_meV_per_atom": 5, "magnetic_order": "antiferromagnetic"}, "notes_on_the_results": {"notes": ["In the calculated order, spins are parallel out to 3.28 Å, and opposed in all of the Co–Co pairs at 4.06 Å and in all at 5.22 Å. The real crystal's pattern can be another.", "Spin–orbit coupling is added to the collinear state by second variation. In r²SCAN the spin moments within atomic spheres are Co ±0.99 μB.", "The easy axis is c. Spins at right angles to it, along a, cost 0.072 meV per magnetic atom more, so K = 0.165 MJ/m³, to within about 0.053 from the k-points and how they are summed.", "In meV per magnetic atom, the energy along a less that along c is made of +0.0228 from spin–orbit coupling in second variation with smearing, +0.0462 from removing the smearing and +0.0033 from the dipolar fields between the atoms (without a sample's shape). Half the change in each element's spin–orbit energy is Hf −0.0322, Co +0.0119, Rh −0.0073, Ga +0.0311. That splits what two elements cause together equally between them, and would add up to the first part if second order were exact. Here the shares add up to +0.0036, which is far from it, so they are at best a rough guide to which element causes the anisotropy.", "Orbital moments are means over a site's atoms, projected on orthogonalised (Löwdin) atomic orbitals, in second variation, and positive where parallel to the atom's spin.", "The dipolar part is summed over the spin density of the run without spin–orbit coupling. It leaves out each atom's field on itself, taking an atom to be all the points that lie nearest to it. With touching spheres as the atoms, it would be +0.002 meV per magnetic atom, in place of +0.003.", "In its projected form, r²SCAN sees the spin density only along the direction that is being tested, so a tilt of the spins away from that direction has no exchange field. Symmetry lets the spins cant when they lie along some of these directions. The projected form leaves out the energy of that canting, which can exceed the whole anisotropy, and reverse its sign.", "By the DFT code's own check, second variation's spin–orbit part may be off even in sign, through terms of higher order in the coupling or too coarse a k-mesh.", "The finest k-mesh has 8,019 points. The directions' energies are summed on it by tetrahedra, which have no smearing but converge more slowly with the k-mesh. The density, the spin and orbital moments and the elements' shares have a Gaussian smearing of 0.1 eV. The PAW data and the cutoff, of 561 eV, are the defaults of the DFT code."]}, "run_times": {"this_property": ["r²SCAN single point (9 atoms, 297 k-points, spin-polarised): 39 s on 4 vCPUs (Intel Xeon).", "NumPy and SciPy, dipolar sum over the spin density: 5 s on 4 vCPUs (Intel Xeon).", "r²SCAN single point with force-theorem magnetic anisotropy, continued from the converged state, 2 runs (9 atoms, 297 k-points, spin-polarised): 6.9 min (2,376-point k-mesh for the non-self-consistent bands) and 13 min (8,019-point k-mesh for the non-self-consistent bands) on 4 vCPUs (Intel Xeon).", "Together these used 81 vCPU-minutes."]}}